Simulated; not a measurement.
{"formula": "SrAgP", "space_group": "P-6m2", "property": "band gap", "method": {"name": "HSE06, without phonons or spin–orbit coupling", "program": "dft", "known_error": "In our tests HSE06 closed several narrow gaps, of up to 0.3 eV, and an optical one of 0.75 eV. A zero can also be false where the real crystal has a lower symmetry."}, "values": {"band_gap_eV": 0.0}, "structure": {"cell": {"a": 4.364, "c": 4.296}, "sites": [["Sr", "1a", 0, 0, 0], ["Ag", "1d", "1/3", "2/3", 0.5], ["P", "1f", "2/3", "1/3", 0.5]], "relaxed_in": "r²SCAN", "starting_structure": "a calculated one from the Alexandria database"}, "ground_state": {"method": "r²SCAN", "program": "dft", "energy_above_hull_meV_per_atom": 45, "band_gap_eV": 0.0, "magnetic_order": "none"}, "notes_on_the_results": {"notes": ["The bands touch, cross or nearly do, so any gap is under 0.05 eV.", "The band edges aren't followed once the gap has closed, so how far the bands overlap or have crossed is unknown.", "The remaining notes are on the crystal's structure and ground state.", "The crystal lies 45 meV per atom above another structure of this formula, a measured one (COD 7209350) in space group P6_3/mmc."]}, "run_times": {"this_property": ["HSE06 single point with band energies (3 atoms, 252 k-points, bands at 3 k-points): 47 s on 16 vCPUs (Intel Xeon)."]}}